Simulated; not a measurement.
{"formula": "LaY3Mo4O14", "space_group": "P-1", "property": "magnetic ground state among collinear orders", "method": {"name": "r²SCAN+U (U = 2.7 eV on Mo)", "program": "dft", "known_error": "On oxides and halides with a U in our tests, it told rightly whether a magnet has a net moment or is an antiferromagnet in 158 of 184, missed measured ordered moments by 0.3 μB on average, and gave an order to 10 of 11 that really have none. Its competing phases and elements may have used any of our builds. Put on one zero, their energies agreed within 0.13 meV per atom in nine of ten, but about one magnetic run in fifty ended in another state."}, "notes": ["The moments are spins alone, and a site's is that within a sphere whose radius is about 0.4 of its atom's shortest bond. That holds only a third to three quarters of a 4d or 5d ion's spin.", "A label such as Mo4 counts that element's sites, in the structure's order.", "The gap in r²SCAN+U may be too narrow, but a U on Mo or W can also open a gap in a crystal that is really a metal.", "With a U, an order of the d orbitals can distort a crystal far more than it really does."], "caution": "Some of these results are doubtful; see the notes after them.", "structure": {"cell": {"a": 7.306, "b": 7.318, "c": 7.346, "alpha": 60.28, "beta": 60.43, "gamma": 60.16}, "sites": [["La", "1a", 0, 0, 0], ["Y", "1b", 0, 0, 0.5], ["Y", "1f", 0.5, 0, 0.5], ["Y", "1g", 0, 0.5, 0.5], ["Mo", "1c", 0, 0.5, 0], ["Mo", "1d", 0.5, 0, 0], ["Mo", "1e", 0.5, 0.5, 0], ["Mo", "1h", 0.5, 0.5, 0.5], ["O", "2i", 0.1306, 0.1297, 0.611], ["O", "2i", 0.1591, 0.1706, 0.0891], ["O", "2i", 0.1662, 0.5694, 0.1029], ["O", "2i", 0.1668, 0.5897, 0.6592], ["O", "2i", 0.4082, 0.8414, 0.3282], ["O", "2i", 0.4191, 0.8317, 0.9139], ["O", "2i", 0.4253, 0.3999, 0.3411]], "relaxed_in": "r²SCAN+U (U = 2.7 eV on Mo)", "starting_structure": "a guess, made by putting other elements into another crystal's structure, and relaxing or resizing it with learned potentials"}, "values": {"magnetic_order": "ferromagnetic", "kind_of_order_is_decided_in_this_method": true, "net_moment_μB_per_formula_unit": 8.0, "magnetisation_T": 0.33, "site_moments_μB": {"Mo4": 1.16, "Mo2": 1.15, "Mo1": 1.16, "Mo3": 1.17}, "list_of_orders": [{"order": "parallel spins", "energy_meV_per_magnetic_atom": 0}, {"order": "spins opposed in half of the Mo1–Mo3 pairs at 3.65 Å, half of the Mo2–Mo3 pairs at 3.66 Å and half of the Mo3–Mo4 pairs at 3.67 Å", "energy_meV_per_magnetic_atom": 11.0}, {"order": "spins opposed in none of the Mo1–Mo3 pairs at 3.65 Å, none of the Mo2–Mo3 pairs at 3.66 Å and half of the Mo3–Mo4 pairs at 3.67 Å", "energy_meV_per_magnetic_atom": 11.6}, {"order": "spins opposed in all of the Mo1–Mo3 pairs at 3.65 Å, all of the Mo2–Mo3 pairs at 3.66 Å and all of the Mo3–Mo4 pairs at 3.67 Å", "energy_meV_per_magnetic_atom": 22}]}, "ground_state": {"method": "r²SCAN+U", "program": "dft", "energy_above_hull_meV_per_atom": 2}, "notes_on_the_results": {"notes": ["By their coarse meshes of k-points, the list's energies can be several meV off.", "The crystal's relaxation began in space group R-3m with 22 atoms in the primitive cell, and didn't keep that symmetry.", "This is the lowest state found from 34 collinear starts. The list's distances and energies, per Mo, are from rougher runs with fewer k-points, on the structure relaxed from parallel spins. With the two compared states relaxed and with the full k-points, the best other state lies 9.6 meV per Mo higher. The gap depends on the magnetic order: on the k-points of the final runs in r²SCAN+U, an order with opposed spins at +9.6 meV per Mo has a gap about 0.4 eV wider than the given order's. The list leaves out further states, from +12.1 up.", "The electrons with a U may settle in several states, and this is the lowest that a search found in this cell. The orbitals with a U have less symmetry than the starting structure, and the atoms were free to follow. A run that starts from free atoms' orbitals, with high parallel spins, ends instead in a metal. That lies 5 meV per atom above the lowest state that a search of the orbitals finds, with both on a starting guess that a learned potential had relaxed and DFT hadn't."]}}